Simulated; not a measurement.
{"formula": "MnF2", "space_group": "P4_2/mnm", "property": "the optical frequencies, with the atoms that move in each", "method": {"name": "lattice dynamics at Γ, starting from the crystal as relaxed in RPBE", "program": "our DFT code", "run_in": "RPBE", "as_run": ["Our DFT code calculated the vibrations at Γ by perturbation theory in RPBE, for the relaxed crystal, in its magnetic order."], "in_general": "The harmonic frequencies at the zone centre of the primitive cell are calculated in the ground state's own method and magnetic order, for a metal or an insulator. They leave out the longitudinal shift, anharmonicity and the rest of the zone, so they can't show that a crystal is stable. Against 15 or more crystals' measurements, r²SCAN's and HSE06's highest frequency was typically 2 or 3% off, more if soft. Our DFT code gives the force constants, or VASP the forces on displaced atoms, from which our own scripts take them. The scripts impose the crystal's symmetry and the acoustic sum rule, and find the modes."}, "notes": ["Our DFT code calculated the vibrations at Γ by perturbation theory in RPBE, for the relaxed crystal, in its magnetic order."], "values": {"lowest_optical_vibration_at_Γ_in_cm⁻¹": 78, "highest_vibration_at_Γ_without_the_longitudinal_shift_in_cm⁻¹": 418}, "structure": {"cell": {"a": 5.03, "c": 3.362}, "sites": [["Mn", "2a", 0, 0, 0], ["F", "4f", 0.3044, 0.3044, 0]], "relaxed_in": "RPBE", "starting_structure": "a measured one from the Crystallography Open Database"}, "notes_on_the_results": {"notes": ["Optical vibrations at Γ in cm⁻¹, each with the element that has the largest share of its kinetic energy: 78 (100% F), 112 (84% Mn), 155 (×2, 71% F), 188 (×2, 100% F), 220 (100% F), 221 (59% F), 224 (×2, 95% Mn), 262 (100% F), 265 (84% F), 291 (×2, 83% F), 418 (100% F). In a polar crystal these are the transverse frequencies.", "Each element's frequency in cm⁻¹, if one of its atoms moved in every primitive cell, all in step, with the other atoms held, as a root mean square over sites and directions: Mn 173 and F 231. That leaves out the forces between an atom and its own copies, the nearest 3.4 Å away, so an atom that moved alone could be far faster. The root mean square of all the frequencies at Γ, with the three acoustic ones as zero, is 213 cm⁻¹."]}, "run_times": {"this_calculation": ["Our DFT code, RPBE DFPT Γ-point phonons with their ground state (6 atoms, 160 k-points, spin-polarised): 26 s on 16 vCPUs (Intel Xeon)."]}}